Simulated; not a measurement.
{"material": "amorphous Hf₅₄Si₃₀Lu₁₆ oxide", "family": "amorphous high-κ oxides", "design": {"base": "Hf", "second": "Si", "second_percent": 30, "third": "Lu", "third_percent": 16, "fourth": null, "fourth_percent": 0, "nitrogen": 0}, "nominal_atomic_percent": {"Hf": 18.49, "Lu": 5.48, "O": 65.75, "Si": 10.27}, "method": "One cell of this glass, which learned potentials quenched from the melt and DFT then relaxed. One cell's values scatter about the glass's. Springs kept the hot anions from pairing. So fast a quench leaves more disorder than a real glass has, and the composition may really crystallise or unmix. VASP then calculated the cells in r²SCAN+rVV10 at one k-point, without spin. A cell counts as relaxed if no force is over 0.15 eV/Å. A learned potential proposes how the ions follow a strain or a field, and directions in which it slides are pinned. That can leave one cell's modulus a fifth too high. The moduli are Voigt's averages, an upper bound. Neighbours are counted within 1.32 times the cation's usual distance to its three nearest anions, and their means are over the cations. The mean bond length averages each kind of bond's median. The formation energy is from the elements' crystals and molecules, whose runs had their own cutoff and k-meshes, with no correction. The electrons' responses are plain r²SCAN's. The spectrum is of independent electrons on a finer mesh, with the empty bands raised by HSE06's shift. Tauc's line is fitted where α is 30,000 to 200,000 per cm, and no gap is given where it ends well below the cells' lowest transitions. The index is at 633 nm, from ε∞ in a finite field, with that spectrum's dispersion.", "check_against_measurements": {"summary": "Against measurements on dense films and bulk glasses of oxides and oxynitrides, this method's mean error, and its root-mean-square error in a change, were: density 1% low and 5% (45 cases); Young's modulus 18% low and 21% (29 cases); index 1% high and 3% (34 cases); dielectric constant κ 3% low and 37% (76 cases); Tauc gap 13% low and 23% (31 cases, and 1 with no value). Over amorphous materials of all sorts, they were 1% high and 2% for 50 bond lengths, and 1% high and 13% for 53 coordination numbers. No formation energy or thermal conductivity was compared.", "properties": {"density": {"bar": "met", "least_change_taken_as_resolved": "12%"}, "Young's modulus": {"bar": "missed, with an error in a change of 21% (23% among films), against a bar of 11% and 64% for predicting no change", "least_change_taken_as_resolved": "26%"}, "refractive index": {"bar": "missed, with an error in a change of 4.1% among films, against a bar of 3.5% and 19% for predicting no change", "least_change_taken_as_resolved": "7%"}, "dielectric constant κ": {"bar": "missed, with an error in a change of 37% (45% among films), against a bar of 15% and 90% for predicting no change", "least_change_taken_as_resolved": "57%"}, "Tauc gap": {"bar": "missed, with an error in a change of 23%, against a bar of 9% and 39% for predicting no change", "least_change_taken_as_resolved": "26%"}, "mean bond length": {"bar": "missed, with an error in a change of 2.7% among films, against a bar of 2% and 22% for predicting no change", "least_change_taken_as_resolved": "4%"}, "mean coordination number": {"bar": "missed, with an error in a change of 13% (15% among films), against a bar of 10% and 69% for predicting no change", "least_change_taken_as_resolved": "17%"}}}, "atoms_in_the_cell": {"Hf": 19, "Lu": 4, "O": 66, "Si": 11}, "density_g_per_cm3": 6.884, "youngs_modulus_gpa": 105.477, "mean_coordination": 5.412, "mean_bond_length_angstrom": 2.014, "formation_energy_ev_per_atom": -3.449, "static_dielectric_constant": 11.106, "refractive_index": 1.867, "tauc_gap_ev": 5.762, "bulk_modulus_gpa": 76.192, "shear_modulus_gpa": 41.55, "electronic_dielectric_constant": 3.406, "hse06_gap_between_levels_at_gamma_ev": 5.424, "failures": [], "structure_from_the_learned_potential": {"cubic_cell_side_angstrom": 10.993, "positions_angstrom": {"Hf": [[6.341, 6.946, 9.047], [5.116, 0.892, 0.686], [6.508, 7.449, 6.012], [7.555, 6.752, 2.324], [0.94, 2.471, 9.333], [1.819, 6.466, 2.111], [4.809, 8.551, 3.531], [9.413, 2.032, 1.401], [7.812, 10.317, 4.588], [3.703, 7.033, 7.45], [3.672, 2.51, 3.427], [1.073, 6.84, 9.583], [10.215, 9.374, 1.685], [2.056, 9.735, 10.843], [10.249, 10.642, 9.642], [9.414, 8.434, 7.447], [3.613, 1.27, 7.136], [0.58, 8.221, 4.707], [6.523, 10.083, 8.197]], "Lu": [[6.976, 4.136, 0.099], [8.98, 2.276, 7.596], [4.675, 6.468, 0.669], [5.317, 4.148, 5.95]], "O": [[8.758, 5.646, 3.466], [8.363, 8.425, 1.067], [6.253, 5.42, 1.907], [7.104, 6.229, 10.678], [7.089, 5.49, 5.523], [0.882, 10.107, 4.284], [10.566, 7.27, 8.449], [0.223, 5.222, 10.373], [3.724, 7.077, 2.54], [5.483, 5.96, 7.376], [5.898, 8.22, 1.517], [1.644, 6.479, 4.273], [5.959, 10.098, 4.108], [3.934, 2.671, 1.262], [3.79, 10.554, 0.261], [5.166, 2.808, 7.657], [9.977, 1.581, 9.218], [8.884, 0.767, 5.748], [3.923, 2.277, 5.418], [4.611, 7.748, 5.364], [7.22, 1.103, 8.025], [9.832, 8.211, 5.521], [5.713, 3.321, 3.847], [8.213, 3.358, 4.924], [10.753, 3.708, 7.968], [6.895, 7.684, 3.96], [2.258, 6.036, 8.31], [2.891, 5.156, 0.908], [9.615, 0.19, 0.629], [1.308, 4.366, 5.823], [0.079, 9.898, 7.745], [7.643, 1.276, 3.833], [0.336, 5.105, 1.979], [8.639, 9.878, 8.721], [1.211, 0.383, 9.924], [2.194, 8.817, 8.896], [2.249, 1.193, 3.257], [2.829, 4.314, 3.622], [7.84, 7.19, 7.666], [1.784, 8.186, 6.435], [9.776, 5.157, 5.917], [9.113, 4.09, 0.787], [5.889, 2.022, 10.221], [4.918, 4.493, 10.618], [4.893, 0.178, 8.282], [10.945, 9.048, 10.708], [9.131, 9.846, 3.232], [6.719, 10.676, 0.807], [2.015, 2.105, 7.78], [5.436, 8.454, 7.635], [0.27, 7.893, 2.639], [7.485, 3.478, 8.83], [7.298, 2.484, 1.647], [0.131, 2.795, 0.5], [5.255, 1.19, 2.698], [4.417, 7.053, 9.539], [6.586, 8.881, 9.968], [7.466, 9.381, 6.386], [3.247, 9.718, 3.255], [1.179, 10.308, 1.7], [2.568, 3.229, 10.106], [2.033, 7.649, 0.372], [2.583, 10.595, 6.841], [9.965, 2.018, 3.25], [10.375, 2.607, 5.756], [3.587, 5.437, 5.908]], "Si": [[3.541, 3.851, 0.187], [6.923, 9.109, 0.572], [10.733, 4.414, 0.677], [6.325, 2.321, 8.684], [2.352, 5.154, 4.914], [1.925, 10.623, 3.16], [10.873, 4.029, 6.387], [9.17, 2.008, 4.684], [8.5, 4.978, 4.901], [6.528, 2.162, 3.072], [1.649, 9.475, 7.467]]}}, "structure_relaxed_by_dft": {"cubic_cell_side_angstrom": 10.959, "positions_angstrom": {"Hf": [[6.332, 6.906, 9.033], [5.115, 0.889, 0.701], [6.486, 7.425, 5.998], [7.508, 6.695, 2.28], [0.921, 2.449, 9.3], [1.806, 6.43, 2.121], [4.804, 8.536, 3.533], [9.392, 2.002, 1.374], [7.83, 10.25, 4.589], [3.686, 7.032, 7.439], [3.659, 2.516, 3.405], [1.049, 6.865, 9.558], [10.194, 9.33, 1.646], [2.08, 9.697, 10.804], [10.229, 10.61, 9.601], [9.359, 8.439, 7.413], [3.584, 1.267, 7.098], [0.526, 8.185, 4.675], [6.482, 10.052, 8.196]], "Lu": [[6.947, 4.104, 0.102], [8.937, 2.285, 7.554], [4.619, 6.476, 0.665], [5.309, 4.144, 5.949]], "O": [[8.711, 5.589, 3.424], [8.35, 8.382, 1.057], [6.182, 5.376, 1.913], [7.084, 6.237, 10.711], [7.105, 5.478, 5.527], [0.874, 10.064, 4.261], [10.525, 7.26, 8.379], [0.21, 5.265, 10.397], [3.695, 7.055, 2.574], [5.471, 5.946, 7.356], [5.878, 8.207, 1.527], [1.602, 6.455, 4.27], [5.971, 10.07, 4.11], [3.941, 2.665, 1.241], [3.812, 10.498, 0.285], [5.09, 2.806, 7.661], [9.922, 1.584, 9.222], [8.896, 0.736, 5.751], [3.907, 2.283, 5.389], [4.59, 7.772, 5.376], [7.165, 1.108, 7.971], [9.713, 8.242, 5.462], [5.719, 3.313, 3.849], [8.207, 3.326, 4.96], [10.727, 3.711, 7.952], [6.862, 7.635, 3.94], [2.232, 6.033, 8.29], [2.856, 5.126, 0.893], [9.62, 0.166, 0.613], [1.357, 4.33, 5.821], [0.068, 9.886, 7.703], [7.63, 1.253, 3.861], [0.327, 5.047, 2.041], [8.594, 9.864, 8.71], [1.219, 0.373, 9.882], [2.193, 8.79, 8.838], [2.226, 1.211, 3.221], [2.83, 4.329, 3.585], [7.813, 7.17, 7.656], [1.736, 8.153, 6.386], [9.802, 5.155, 5.855], [9.08, 4.072, 0.781], [5.895, 2.029, 10.21], [4.892, 4.5, 10.549], [4.846, 0.189, 8.296], [10.942, 8.979, 10.634], [9.126, 9.846, 3.18], [6.73, 10.655, 0.809], [1.965, 2.064, 7.727], [5.42, 8.422, 7.639], [0.268, 7.853, 2.614], [7.422, 3.494, 8.779], [7.292, 2.457, 1.661], [0.142, 2.786, 0.496], [5.235, 1.175, 2.711], [4.4, 7.047, 9.508], [6.567, 8.841, 9.95], [7.425, 9.356, 6.395], [3.258, 9.721, 3.244], [1.189, 10.27, 1.676], [2.559, 3.2, 10.049], [2.077, 7.628, 0.373], [2.589, 10.545, 6.779], [9.938, 1.992, 3.222], [10.384, 2.59, 5.731], [3.595, 5.46, 5.869]], "Si": [[3.526, 3.839, 0.161], [6.915, 9.081, 0.578], [10.704, 4.403, 0.706], [6.271, 2.313, 8.655], [2.356, 5.151, 4.893], [1.919, 10.599, 3.141], [10.878, 4.017, 6.366], [9.174, 1.978, 4.675], [8.496, 4.947, 4.882], [6.52, 2.134, 3.089], [1.631, 9.446, 7.411]]}}, "run_times": ["melt and quench on the learned potential PET-MAD-S 1.6 (with VASP's single points, to correct its pressure), 6 runs (99 to 102 atoms): 6,310 to 11,620 s each on 4 vCPUs (AMD EPYC).", "r²SCAN+rVV10 relaxation in VASP, 6 runs (99 to 102 atoms): 856 to 3,998 s each on 16 vCPUs (AMD EPYC, Intel Xeon).", "r²SCAN response to a field in VASP, 4 runs (99 to 102 atoms): 1,608 to 3,394 s each on 16 vCPUs (AMD EPYC, Intel Xeon).", "r²SCAN+rVV10 force constants in VASP, 4 runs (99 to 102 atoms): 548 to 1,101 s each on 16 vCPUs (AMD EPYC, Intel Xeon).", "r²SCAN+rVV10 elastic constants in VASP, 6 runs (99 to 102 atoms): 895 to 2,614 s each on 16 vCPUs (AMD EPYC, Intel Xeon).", "HSE06 levels in VASP, 4 runs (99 to 102 atoms): 191 to 416 s each on 16 vCPUs (AMD EPYC, Intel Xeon).", "r²SCAN optical spectrum in VASP, 4 runs (99 to 102 atoms): 502 to 800 s each on 16 vCPUs (AMD EPYC, Intel Xeon)."]}